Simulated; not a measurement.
{"formula": "CaCuScSe3", "space_group": "Cmcm", "property": "spin–orbit splittings at the band edges", "method": {"name": "r²SCAN with spin–orbit coupling", "program": "dft", "known_error": "In our tests on 11 semiconductors with no atom heavier than tellurium, r²SCAN's split-off energies were typically 5% under the measured ones (in Carrier and Wei, arXiv:cond-mat/0403409), while its gaps are usually too narrow, and its spin splittings have had only one test against measurement (Sakano et al., arXiv:1205.3005)."}, "notes": ["The bands, and so the gap, were made self-consistent with spin–orbit coupling, with no atom moved.", "The crystal has an inversion, which with time reversal keeps every level twofold, so no band's spins are split.", "Coordinates of k are in the reciprocal axes of the conventional cell.", "The remaining notes are on the crystal's structure and ground state.", "r²SCAN puts Cu's and Ag's filled d levels too high, so such a compound's gap is typically 0.6 to 1.1 eV too narrow, and can close."], "caution": "Some of these results are doubtful; see the notes after them.", "values": {"r²SCAN_gap_without_the_coupling_eV": 0.93, "r²SCAN_gap_with_the_coupling_eV": 0.86, "valence_top_at": "Γ", "conduction_bottom_at": "zone-boundary point k = (0, 1, 0)", "valence_spin_splitting_meV": 0, "valence_spin_splitting_coefficient_α_eV_Å": 0, "conduction_spin_splitting_meV": 0, "conduction_spin_splitting_coefficient_α_eV_Å": 0}, "structure": {"cell": {"a": 3.895, "b": 13.046, "c": 10.174}, "sites": [["Ca", "4c", 0, 0.2429, 0.25], ["Cu", "4c", 0, 0.5257, 0.25], ["Sc", "4a", 0, 0, 0], ["Se", "4c", 0, 0.9144, 0.25], ["Se", "8f", 0, 0.3622, 0.5626]], "relaxed_in": "r²SCAN", "starting_structure": "a calculated one from the Alexandria database"}, "ground_state": {"method": "r²SCAN", "program": "dft", "energy_above_hull_meV_per_atom": 8, "magnetic_order": "none"}, "notes_on_the_results": {"notes": ["Without the coupling, the valence edge at Γ has three levels within 305 meV. With it, the second pair of levels there lies 109 meV lower than the first, and the third 418 meV lower. The closest fit to one threefold level has a split-off energy of 227 meV. That doesn't count as a value, since levels so far apart may be unrelated, and fit by chance.", "Without the coupling, the conduction edge isn't a threefold level that lies clear of the other bands, so it gets no split-off energy.", "The remaining notes are on the crystal's structure and ground state.", "The crystal lies 8 meV per atom above another structure of this formula, one from Alexandria in space group P2_1/m."]}, "run_times": {"this_property": ["r²SCAN+SOC single point with band energies (12 atoms, 81 k-points, with a search for the band edges over many further k-points): 16 s on 16 vCPUs (AMD EPYC)."]}}